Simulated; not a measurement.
{"formula": "Sr3Ga2As4", "space_group": "C2/c", "property": "Seebeck coefficient against doping and temperature", "of": {"carriers": "electrons"}, "method": {"name": "Boltzmann equation at a constant relaxation time, on r²SCAN's bands with spin–orbit coupling and without rVV10", "program": "The DFT code and BoltzTraP2 26.3.1", "known_error": "In our only tests with gaps over 1 eV in r²SCAN, on three oxides and TiCoSb, whose gaps reach 2.2 eV, it fell short of all 14 measured coefficients, typically by a third."}, "notes": ["BoltzTraP2 interpolated the bands from 307 k-points that symmetry leaves distinct, and misses further points near the edges by about 2 meV.", "Each mass is that of one parabolic band with as many electrons and the same conductivity or Seebeck coefficient.", "The values without an axis are for grains of all orientations side by side. In so low a symmetry the axes are the conductivity's principal ones, which are found anew at each doping and temperature.", "While one sign of carrier conducts, the coefficient depends on how the relaxation time changes with energy, and not on its length. The second set of values has scattering in proportion to the density of states, which in doped crystals missed measurements by more, nearly always falling short, and sometimes had the wrong sign.", "Doping only moves the Fermi level in the static crystal's bands, which is crude at 10²¹ per cm³. Phonon drag and polarons are left out, and whether the crystal can be so doped or so heated isn't calculated."], "caution": "Some of these results are doubtful; see the notes after them.", "values": {"net_doping_per_cm3": [1e+18, 1e+19, 1e+20, 1e+21], "seebeck_coefficient_microvolt_per_K": {"300 K": [-435, -244, -106, -63], "600 K": [-583, -388, -216, -102], "900 K": [-648, -479, -291, -136]}, "seebeck_coefficient_with_scattering_by_density_of_states_microvolt_per_K": {"300 K": [-369, -179, -25, 28], "600 K": [-477, -281, -99, 14], "900 K": [-486, -359, -169, -26]}, "seebeck_coefficient_by_axis_microvolt_per_K": {"best conducting": {"300 K": [-435, -244, -101, -51], "600 K": [-573, -378, -205, -92], "900 K": [-651, -466, -277, -124]}, "second": {"300 K": [-426, -235, -121, -58], "600 K": [-598, -403, -232, -99], "900 K": [-666, -492, -302, -140]}, "third": {"300 K": [-444, -253, -98, -93], "600 K": [-587, -392, -224, -125], "900 K": [-623, -492, -306, -152]}}, "conductivity_over_relaxation_time_1e18_per_ohm_m_s": {"300 K": [0.071, 0.69, 5.5, 26], "600 K": [0.045, 0.44, 3.8, 22], "900 K": [0.03, 0.29, 2.7, 19]}, "conductivity_over_relaxation_time_by_axis_1e18_per_ohm_m_s": {"best conducting": {"300 K": [0.11, 1.1, 8.9, 35], "600 K": [0.07, 0.69, 5.8, 30], "900 K": [0.044, 0.43, 3.9, 26]}, "second": {"300 K": [0.053, 0.51, 4.0, 25], "600 K": [0.034, 0.33, 3.0, 19], "900 K": [0.024, 0.23, 2.2, 16]}, "third": {"300 K": [0.045, 0.45, 3.6, 18], "600 K": [0.031, 0.3, 2.6, 16], "900 K": [0.022, 0.21, 2.0, 15]}}, "undoped_seebeck_coefficient_microvolt_per_K": {"600 K": 164, "900 K": 175}, "undoped_seebeck_coefficient_with_scattering_by_density_of_states_microvolt_per_K": {"600 K": 543, "900 K": 441}, "undoped_seebeck_coefficient_by_axis_microvolt_per_K": {"best conducting": {"600 K": 600, "900 K": 436}, "second": {"600 K": -369, "900 K": -152}, "third": {"600 K": 16, "900 K": 75}}, "undoped_conductivity_over_relaxation_time_1e18_per_ohm_m_s": {"600 K": 0.00014, "900 K": 0.0082}, "undoped_conductivity_over_relaxation_time_by_axis_1e18_per_ohm_m_s": {"best conducting": {"600 K": 0.00019, "900 K": 0.011}, "second": {"600 K": 0.00013, "900 K": 0.0075}, "third": {"600 K": 8.9e-05, "900 K": 0.0055}}, "undoped_carriers_of_each_sign_per_cm3": {"600 K": 1200000000000000.0, "900 K": 9.7e+16}, "fermi_level_above_the_conduction_band_bottom_eV": {"300 K": [-0.07, 0.0, 0.1, 0.23], "600 K": [-0.21, -0.09, 0.04, 0.21], "900 K": [-0.4, -0.22, -0.04, 0.18]}, "conductivity_mass_in_electron_masses": {"300 K": [0.4, 0.41, 0.51, 1.1], "600 K": [0.63, 0.64, 0.74, 1.3], "900 K": [0.97, 0.97, 1.0, 1.5]}, "seebeck_mass_in_electron_masses": {"300 K": [0.63, 0.64, 0.83, 2.1], "600 K": [1.0, 1.0, 1.2, 1.8], "900 K": [1.4, 1.4, 1.5, 1.8]}, "highest_power_factor_over_relaxation_time_1e10_W_per_m_K2_s": {"300 K": 11, "600 K": 25, "900 K": 36}, "doping_at_that_power_factor_per_cm3": {"300 K": 6e+20, "600 K": 6e+20, "900 K": 7e+20}, "seebeck_coefficient_at_that_power_factor_microvolt_per_K": {"300 K": -76, "600 K": -128, "900 K": -160}, "with_a_coefficient_of_at_least_100_microvolt_per_K": {"highest_power_factor_over_relaxation_time_1e10_W_per_m_K2_s": {"300 K": 6.4}, "doping_at_that_power_factor_per_cm3": {"300 K": 1e+20}, "seebeck_coefficient_at_that_power_factor_microvolt_per_K": {"300 K": -100}}, "gap_of_these_bands_eV": 1.06}, "structure": {"cell": {"a": 13.494, "b": 10.486, "c": 6.786, "beta": 90.34}, "sites": [["Sr", "4e", 0, 0.1003, 0.25], ["Sr", "8f", 0.1231, 0.3727, 0.9656], ["Ga", "8f", 0.2037, 0.1206, 0.583], ["As", "8f", 0.1169, 0.3249, 0.477], ["As", "8f", 0.1563, 0.0848, 0.9282]], "relaxed_in": "r²SCAN+rVV10", "starting_structure": "a calculated one from the Materials Project"}, "ground_state": {"method": "r²SCAN+rVV10", "program": "dft", "energy_above_hull_meV_per_atom": 0, "magnetic_order": "none"}, "notes_on_the_results": {"notes": ["The undoped crystal's own electrons and holes change the coefficient by 10 μV/K or more up to 10¹⁸ per cm³ at 900 K, and the second set's often at heavier doping and lower temperature too. Those values hang on the gap, and on giving electrons and holes the same relaxation time. r²SCAN usually makes a gap too narrow. HSE06 gives these bands a gap of 1.31 eV.", "The bands have a gap of 1.06 eV, against a gap of 1.09 eV without spin–orbit coupling.", "Within 0.3 eV of their bottom, the conduction bands have minima at a point near k = (0.42, 0, −0.02) (2 valleys), at a point near k = (0.54, 0, −0.4) (2 valleys, 0.16 eV higher), at a point near k = (0.02, 0.48, 0.33) (4 valleys, 0.22 eV higher), at Γ (one valley, 0.26 eV higher) and further off at other points. Here k is in the reciprocal axes of the conventional cell. Valleys with a barrier of under 15 meV between them count as one.", "The undoped values hang on the gap, and the coefficient above all on the assumption that electrons and holes have the same relaxation time. At 600 and 900 K they hold only for a perfect crystal, since a real one's defects can outnumber so few carriers. At 600 K the coefficient can be tens of μV/K off, since the sums count no state over 18 kT from the Fermi level. At 300 K the gap is too wide for the sums to give them.", "The highest power factor is sought among the dopings of 10¹⁷ to 10²¹ per cm³ that give the coefficient the carriers' own sign, and leave the Fermi level within 0.5 eV of the gap. At 300 K its coefficient is under 100 μV/K in size, so the carriers' own conduction of heat would leave a poor thermoelectric.", "The remaining notes are on the crystal's structure and ground state.", "At its size, the gap in r²SCAN+rVV10 is typically 20 to 40% too narrow, by our tests, and can be under half the real one."]}, "run_times": {"this_property": ["r²SCAN single point (18 atoms, 24 k-points): 7 s on 4 vCPUs (AMD EPYC).", "r²SCAN single point (18 atoms, 90 k-points): 10 s on 16 vCPUs (AMD EPYC).", "r²SCAN single point with band energies (18 atoms, 24 k-points, bands at 65 k-points): 19 s on 16 vCPUs (AMD EPYC).", "r²SCAN single point with band energies, 4 runs (18 atoms, 24 k-points, bands at 15 k-points): 13 to 14 s each on 4 vCPUs (AMD EPYC), summing to 53 s.", "r²SCAN+SOC single point with band energies, 5 runs (18 atoms, 24 k-points): from 19 s (bands at 5 k-points) to 1.9 min (bands at 117 k-points) on 16 vCPUs (AMD EPYC), summing to 6.2 min.", "BoltzTraP2, band interpolation and Boltzmann transport (18 atoms, 12 bands, 307 irreducible k-points): 14 s on 4 vCPUs (AMD EPYC).", "BoltzTraP2, band interpolation and search for valleys (18 atoms, 12 bands, 307 irreducible k-points): 8 s on 4 vCPUs (AMD EPYC).", "Together these used 1.9 vCPU-hours."]}}